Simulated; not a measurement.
{"formula": "RbEuO2", "space_group": "R-3m", "property": "electronic permittivity and Born charges", "method": {"name": "HSE06 perturbation theory, with the ions held, on the structure from r²SCAN, in its magnetic order", "program": "dft", "known_error": "In our tests of HSE06 on 15 magnetic insulators, beside four in which it gave no value or didn't finish, the electronic permittivity was typically 6% from the measured one, and no crystal's mean error was much over 10%, except in two compounds of Eu, whose values were 20 and 51% too high."}, "notes": ["The indices and the reflectance, at normal incidence, hold well below the gap and above the vibrations, and the polarisability is by Clausius and Mossotti's relation. A single permittivity is a mean over directions, and the single index and the reflectance follow from the mean electronic permittivity. The principal indices are listed lowest first, and the birefringence is their spread.", "Tensors have x along a and y in the plane of a and b, and a Born tensor is that of the atom at its site's listed position, with a row for each direction of the field.", "The structure's stability wasn't tested in HSE06.", "The remaining notes are on the crystal's structure and ground state.", "r²SCAN puts Eu's filled 4f levels too high, which narrows the gap of a compound of divalent Eu or closes it, and its volume can be 5% too small. It also binds trivalent Eu too weakly, by about 0.6 eV for each Eu atom beyond its usual error, in our test against measurement.", "Beside the open 4f shell of trivalent Ce, Eu or Yb, the gap in r²SCAN usually opens at the 4f levels, and was 4 to 8 times too narrow in our tests on five oxides.", "r²SCAN can choose the wrong magnetic order, or give one to a crystal that really has none."], "caution": "Some of these results are doubtful; see the notes after them.", "values": {"electronic_permittivity": 3.47, "refractive_index": 1.86, "principal_refractive_indices": [1.771, 1.909, 1.909], "birefringence": 0.138, "reflectance_below_the_gap": 0.091, "electronic_polarisability_Å3_per_formula_unit": 7.76, "electronic_permittivity_tensor": [[3.64, 0, 0], [0, 3.64, 0], [0, 0, 3.14]], "born_charges_e": [{"site": "Rb", "mean": 1.27, "tensor": [[1.07, 0, 0], [0, 1.07, 0], [0, 0, 1.66]]}, {"site": "Eu", "mean": 3.62, "tensor": [[4.23, 0, 0], [0, 4.23, 0], [0, 0, 2.4]]}, {"site": "O", "mean": -2.44, "tensor": [[-2.65, 0, 0], [0, -2.65, 0], [0, 0, -2.03]]}]}, "structure": {"cell": {"a": 3.581, "c": 19.412}, "sites": [["Rb", "3a", 0, 0, 0], ["Eu", "3b", 0, 0, 0.5], ["O", "6c", 0, 0, 0.2258]], "relaxed_in": "r²SCAN", "starting_structure": "a measured one from the Crystallography Open Database"}, "ground_state": {"method": "r²SCAN", "program": "dft", "energy_above_hull_meV_per_atom": 0, "magnetic_order": "ferromagnetic", "kind_of_order_is_decided_in_this_method": false}, "notes_on_the_results": {"notes": ["Where the gap without exact exchange is narrow or closed, as it is here, HSE06's electronic permittivity can be far off.", "The remaining notes are on the crystal's structure and ground state.", "Its Eu has a moment of about 6 μB, which marks it as trivalent, or nearly so. The real trivalent ion has no moment in its ground state, since its orbital moment, which is left out here, cancels its spin. r²SCAN also puts its one empty majority-spin 4f level at or just above the Fermi level, which closes any real gap or makes it far too narrow.", "The magnetic order is undecided, since the lowest states are too close to rank with confidence."]}, "run_times": {"this_property": ["HSE06 single point (4 atoms, 108 k-points, spin-polarised): 11 s on 16 vCPUs (AMD EPYC).", "HSE06 DFPT permittivity and Born charges with their ground state (4 atoms, 108 k-points, further k-points of its own for the field's response, spin-polarised): 79 s on 16 vCPUs (AMD EPYC).", "Together these used 24 vCPU-minutes."]}}